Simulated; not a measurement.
{"material": "amorphous Sb₅₁Ge₁₇Se₂₆Te₆", "family": "infrared chalcogenide glasses", "design": {"base": "Sb", "second": "Se", "second_percent": 26, "third": "Te", "third_percent": 6, "fourth": "Ge", "fourth_percent": 17}, "nominal_atomic_percent": {"Ge": 17.0, "Sb": 51.0, "Se": 26.0, "Te": 6.0}, "method": "One cell of this glass, which learned potentials quenched from the melt and DFT then relaxed. One cell's values scatter about the glass's. The melts were cooled under a load, which was chosen to bring six trial glasses near their measured densities. So fast a quench leaves more disorder than a real glass has, and the composition may really crystallise or unmix. VASP then calculated the cells in r²SCAN+rVV10 at one k-point, without spin. A cell counts as relaxed if no force is over 0.15 eV/Å. A learned potential proposes how the ions follow a strain or a field, and directions in which it slides are pinned. That can leave one cell's modulus a fifth too high. The moduli are Voigt's averages, an upper bound. Neighbours are counted within 0.4 Å of the sum of their covalent radii but not across four-membered rings, and their means are over the atoms. The mean bond length averages each kind of bond's median. The formation energy is from the elements' crystals and molecules, whose runs had their own cutoff and k-meshes, with no correction. The electrons' responses are plain r²SCAN's. The spectrum is of independent electrons on a finer mesh, with the empty bands raised by HSE06's shift. Tauc's line is fitted where α is 100,000 to 400,000 per cm. The index is at 1550 nm, from that spectrum alone. The index leaves out the defects' absorption, below the Tauc gap or under 0.25 eV in r²SCAN. A nearly gapless cell's index can be a fifth from the others'.", "check_against_measurements": {"summary": "Against measurements on chalcogenide films and glasses, this method's mean error, and its root-mean-square error in a change, were: density 3% low and 4% (32 cases, and 1 with no value); Young's modulus 14% low and 20% (32 cases); index 7% high and 11% (18 cases); dielectric constant κ 4% high and 24% (8 cases, and 2 with no value); Tauc gap 22% low and 29% (27 cases). Over amorphous materials of all sorts, they were 1% high and 2% for 50 bond lengths, and 1% high and 13% for 53 coordination numbers. Between like materials the Tauc gap did no better than predicting no change. There were too few cases to judge dielectric constant κ. No formation energy or thermal conductivity was compared.", "properties": {"density": {"bar": "met", "least_change_taken_as_resolved": "10%"}, "Young's modulus": {"bar": "missed, with an error in a change of 20%, against a bar of 13% and 44% for predicting no change", "least_change_taken_as_resolved": "22%"}, "refractive index": {"bar": "missed, with an error in a change of 11%, against a bar of 3.5% and 22% for predicting no change", "least_change_taken_as_resolved": "13%"}, "mean bond length": {"bar": "missed, with an error in a change of 2.7% among films, against a bar of 2% and 22% for predicting no change", "least_change_taken_as_resolved": "4%"}, "mean coordination number": {"bar": "missed, with an error in a change of 13% (15% among films), against a bar of 10% and 69% for predicting no change", "least_change_taken_as_resolved": "17%"}}, "failed": {"Tauc gap, between like materials": "an error in a change of 29%, against a bar of 9% and 24% for predicting no change"}}, "atoms_in_the_cell": {"Ge": 17, "Sb": 50, "Se": 26, "Te": 6}, "density_g_per_cm3": 5.757, "youngs_modulus_gpa": 32.57, "mean_coordination": 2.97, "mean_bond_length_angstrom": 2.743, "formation_energy_ev_per_atom": -0.001, "refractive_index": 5.483, "tauc_gap_ev": 0.341, "bulk_modulus_gpa": 25.115, "shear_modulus_gpa": 12.684, "hse06_gap_between_levels_at_gamma_ev": 0.556, "failures": ["It gave no response to a field. Its gap in r²SCAN is under 0.25 eV, which is too narrow for a finite field."], "structure_from_the_learned_potential": {"cubic_cell_side_angstrom": 14.193, "positions_angstrom": {"Ge": [[7.834, 14.068, 7.031], [5.838, 3.845, 4.416], [9.438, 3.385, 6.081], [0.486, 13.185, 0.877], [3.593, 13.021, 0.283], [1.736, 0.806, 4.61], [3.096, 5.482, 6.747], [6.611, 6.353, 7.5], [3.499, 2.643, 4.628], [13.07, 13.32, 2.806], [13.917, 8.889, 13.278], [0.559, 7.886, 7.665], [5.185, 5.997, 5.541], [12.761, 1.285, 13.347], [1.15, 5.366, 5.274], [7.254, 11.822, 9.542], [9.747, 14.14, 9.929]], "Sb": [[9.719, 9.102, 8.737], [12.718, 13.315, 10.042], [6.206, 7.993, 2.161], [1.725, 7.479, 1.91], [3.648, 3.594, 12.262], [6.625, 4.303, 9.269], [9.322, 10.658, 0.849], [4.246, 14.064, 8.154], [11.46, 12.159, 5.926], [7.197, 4.85, 13.364], [12.855, 0.181, 7.313], [11.998, 7.413, 4.835], [11.082, 3.129, 0.168], [7.573, 10.5, 3.204], [7.518, 12.277, 13.418], [0.887, 2.705, 8.437], [1.781, 11.019, 6.653], [9.255, 6.618, 7.195], [1.203, 4.826, 12.886], [10.629, 13.208, 1.778], [2.641, 6.78, 9.009], [0.509, 5.166, 10.079], [7.629, 3.745, 2.421], [0.919, 10.2, 1.117], [11.704, 7.785, 10.387], [2.15, 0.136, 11.818], [7.214, 8.193, 10.642], [13.675, 9.652, 9.384], [6.684, 0.547, 2.234], [4.325, 2.147, 0.438], [3.155, 10.95, 4.13], [8.77, 13.668, 3.969], [6.477, 2.049, 12.688], [5.566, 14.077, 5.566], [8.505, 0.689, 0.047], [3.487, 10.692, 11.272], [1.526, 13.849, 6.997], [3.191, 6.807, 13.655], [10.032, 6.418, 1.467], [11.236, 3.474, 10.174], [0.657, 7.955, 4.941], [5.66, 11.195, 5.574], [13.503, 6.694, 0.575], [13.467, 3.561, 1.955], [5.514, 5.952, 11.328], [8.258, 6.657, 3.707], [4.248, 11.211, 8.263], [13.386, 3.756, 6.291], [13.359, 1.495, 4.074], [5.011, 5.038, 1.063]], "Se": [[5.665, 12.368, 1.533], [13.496, 11.55, 4.36], [7.148, 0.191, 9.404], [3.237, 10.518, 0.042], [4.541, 13.1, 11.959], [0.616, 1.549, 0.413], [1.235, 12.586, 10.14], [11.739, 5.053, 3.684], [9.897, 1.231, 7.257], [9.625, 1.904, 11.429], [1.174, 8.578, 11.411], [9.133, 9.103, 4.717], [9.1, 5.281, 9.586], [13.442, 1.557, 10.964], [11.855, 9.848, 7.137], [5.772, 9.695, 12.203], [6.986, 2.994, 6.34], [3.278, 1.947, 10.323], [4.561, 7.956, 4.389], [5.845, 8.431, 8.418], [2.646, 13.365, 3.125], [9.196, 11.996, 11.206], [2.257, 4.374, 3.406], [3.347, 3.117, 7.114], [11.761, 4.776, 12.381], [8.586, 11.818, 7.395]], "Te": [[8.244, 7.967, 13.941], [12.649, 6.19, 7.671], [11.82, 8.603, 2.068], [12.405, 12.912, 13.346], [9.79, 2.198, 3.658], [11.593, 9.714, 12.484]]}}, "structure_relaxed_by_dft": {"cubic_cell_side_angstrom": 14.302, "positions_angstrom": {"Ge": [[7.806, 0.012, 6.918], [5.926, 3.799, 4.643], [9.447, 3.704, 6.307], [0.434, 13.206, 0.929], [3.787, 13.042, 0.204], [1.624, 0.816, 4.679], [3.2, 5.497, 6.872], [6.801, 6.444, 7.56], [3.58, 2.521, 4.788], [13.11, 13.391, 2.85], [14.033, 8.882, 13.379], [0.545, 7.847, 7.664], [5.286, 6.029, 5.65], [12.823, 1.214, 13.469], [1.324, 5.325, 5.316], [7.213, 12.111, 9.624], [9.698, 0.26, 9.979]], "Sb": [[9.838, 9.359, 8.914], [12.641, 13.448, 10.132], [6.369, 8.114, 2.106], [1.934, 7.483, 1.81], [3.667, 3.446, 12.342], [7.076, 4.365, 9.288], [9.605, 10.865, 0.94], [4.009, 13.925, 8.085], [11.14, 12.177, 5.987], [7.312, 4.676, 13.372], [12.601, 0.125, 7.272], [12.183, 7.412, 4.776], [11.229, 3.16, 0.168], [7.685, 10.607, 3.16], [7.732, 12.395, 13.556], [1.043, 2.718, 8.512], [1.443, 11.087, 6.392], [9.43, 6.957, 7.267], [1.297, 4.845, 12.975], [10.626, 13.418, 1.941], [2.657, 6.82, 9.09], [0.573, 5.142, 10.152], [7.584, 3.826, 2.537], [1.026, 10.152, 1.108], [11.851, 7.883, 10.412], [2.025, 14.255, 11.877], [7.246, 8.156, 10.704], [13.82, 9.679, 9.376], [6.805, 0.654, 2.309], [4.248, 2.189, 0.543], [3.026, 11.107, 3.971], [8.918, 14.012, 4.216], [6.427, 1.933, 12.875], [5.368, 14.034, 5.617], [8.621, 0.739, 0.065], [3.549, 10.583, 11.293], [1.276, 13.853, 6.991], [3.35, 6.8, 13.645], [10.127, 6.598, 1.29], [11.356, 3.663, 10.248], [0.756, 7.901, 4.925], [5.474, 11.169, 5.553], [13.712, 6.69, 0.619], [13.579, 3.549, 1.986], [5.635, 5.83, 11.314], [8.441, 6.741, 3.645], [3.919, 11.055, 8.096], [13.677, 3.77, 6.319], [13.335, 1.507, 4.081], [5.145, 4.981, 0.996]], "Se": [[5.727, 12.533, 1.683], [13.382, 11.633, 4.477], [7.249, 0.364, 9.471], [3.359, 10.526, 14.293], [4.437, 13.026, 11.875], [0.594, 1.427, 0.404], [1.027, 12.606, 10.159], [11.87, 5.05, 3.667], [10.352, 1.965, 7.827], [9.644, 2.202, 11.534], [1.131, 8.523, 11.486], [9.238, 9.145, 4.736], [9.405, 5.591, 9.723], [13.445, 1.507, 11.078], [11.895, 9.958, 7.258], [5.97, 9.913, 12.095], [7.086, 2.824, 6.493], [3.28, 1.722, 10.449], [4.803, 8.065, 4.577], [5.906, 8.482, 8.469], [2.464, 13.549, 3.041], [9.177, 12.237, 11.291], [2.466, 4.321, 3.474], [3.477, 3.117, 7.319], [11.959, 4.87, 12.611], [8.563, 11.949, 7.485]], "Te": [[8.308, 8.158, 14.064], [12.733, 6.163, 7.634], [12.022, 8.656, 2.048], [12.316, 12.975, 13.47], [9.879, 2.404, 3.931], [11.68, 9.73, 12.567]]}}, "run_times": ["melt and quench on a learned NEP in LAMMPS, and an anneal on PET-MAD-S 1.6, 6 runs (99 to 101 atoms): 1,233 to 1,416 s each on 4 vCPUs (AMD EPYC).", "r²SCAN+rVV10 relaxation in VASP, 6 runs (99 to 101 atoms): 552 to 1,333 s each on 16 vCPUs (AMD EPYC, Intel Xeon).", "a step, with no result, 4 runs: 94 to 6,841 s each on 16 vCPUs (AMD EPYC, Intel Xeon).", "r²SCAN+rVV10 elastic constants in VASP, 6 runs (99 to 101 atoms): 1,160 to 2,805 s each on 16 vCPUs (AMD EPYC, Intel Xeon).", "HSE06 levels in VASP, 4 runs (99 to 101 atoms): 153 to 197 s each on 16 vCPUs (AMD EPYC, Intel Xeon).", "r²SCAN optical spectrum in VASP, 4 runs (99 to 101 atoms): 398 to 547 s each on 16 vCPUs (AMD EPYC, Intel Xeon)."]}